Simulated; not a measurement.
{"formula": "CdZnS2", "space_group": "I-42d", "property": "refractive index and optical absorption", "method": {"name": "r²SCAN by independent particles, moved to HSE06's gap, without excitons, local fields, phonons or spin–orbit coupling", "program": "dft", "known_error": "In our tests on 54 crystals with direct gaps over 1.2 eV, it missed the refractive index measured below the gap by 3% on average, while Abbe numbers were about a quarter too high, and absorption near the edge was often only half the measured."}, "notes": ["The onsets share the error of HSE06's gap. In our tests on 150 semiconductors to which it gave 1 to 4 eV, HSE06 missed the measured gap by 0.3 eV on average, and was up to about 1 eV too narrow in ionic ones.", "The remaining notes are on the crystal's structure and ground state.", "The gap in r²SCAN is typically 20 to 30% too narrow, by our tests."], "structure": {"cell": {"a": 5.661, "c": 11.117}, "sites": [["Cd", "4a", 0, 0, 0], ["Zn", "4b", 0, 0, 0.5], ["S", "8d", 0.2803, 0.25, 0.125]], "relaxed_in": "r²SCAN", "starting_structure": "a calculated one from the Alexandria database"}, "values": {"refractive_index_at_long_wavelengths": 2.29, "electronic_permittivity": 5.27, "refractive_index_at_589_nm": 2.42, "refractive_index_at_589_nm_by_polarisation": {"across c": 2.43, "along c": 2.41}, "birefringence_at_long_wavelengths": 0.018, "birefringence_at_589_nm": 0.02, "abbe_number": null, "onset_of_direct_absorption_at_1_per_μm_eV": 2.63, "onset_above_band_gap_eV": 0.04, "onset_of_direct_absorption_at_10_per_μm_eV": 3.82, "direct_absorption_at_589_nm_per_μm": 0, "efficiency_of_an_ideal_solar_cell_0.5_μm_thick_by_direct_absorption_percent": 9.8}, "ground_state": {"method": "r²SCAN", "program": "dft", "energy_above_hull_meV_per_atom": 8, "magnetic_order": "none"}, "notes_on_the_results": {"notes": ["Every transition is moved up by 0.62 eV, which makes the least direct gap 2.60 eV, as in HSE06. That is also its band gap.", "The transition across r²SCAN's least direct gap, at Γ, is allowed: its Kane energy 2|p|²/m is 9.47 eV, as a mean over polarisations (9.6 across c and 9.3 along c). That is summed over the 3 transitions within about 0.03 eV of the lowest.", "The polarisations' onsets lie close together: their spread, from where one reaches 1 per μm to where all do, is 0.02 eV.", "Up to 10 eV, the mean ε₂, smoothed, has peaks of 5.5 at 5.1 eV, 12 at 6.9 eV and 7.8 at 8.5 eV.", "The mean index rises by 0.1502 from 656 to 486 nm, for an Abbe number of 9.5, which doesn't count, since the crystal absorbs at or near those wavelengths.", "Sunlight (AM1.5G) offers 5.1 mA/cm² above the band gap of 2.60 eV, of which a film 500 nm thick on a mirror, with no reflection at its front, absorbs 4.6. With only the radiative loss of a perfect absorber with that gap, a film's efficiency would be 9.8%."]}, "run_times": {"this_property": ["HSE06 single point (8 atoms, 75 k-points): 18 s on 16 vCPUs (AMD EPYC).", "r²SCAN single point with independent-particle optics, 2 runs (8 atoms, 5×5×5 k-mesh): 12 s (1 k-point for the optics, 14 empty bands) and 80 s (34 empty bands) on 4 vCPUs (AMD EPYC).", "Together these used 11 vCPU-minutes."]}}